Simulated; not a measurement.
{"material": "monolayer GaS on TiS₂", "family": "contacts to monolayer semiconductors", "design": {"channel": "GaS", "contact": "TiS2", "face": null}, "system": "monolayer GaS on TiS₂", "channel": "GaS", "contact": "TiS₂", "contact_structure": "1T", "contact_face": "(0001)", "method": "One unstrained sheet on a slab of the contact, relaxed in r²SCAN+rVV10 by our DFT code, with 0.1 eV of Gaussian smearing, from a structure that the learned potential PET-MAD had chosen and relaxed. The free sheet's HSE06 band edges, with spin–orbit shifts from r²SCAN in VASP, are placed by the electrostatic potential at the sheet's innermost atoms. The values are the cells' weighted mean.", "check_against_measurements": {"summary": "Against published spectra of 18 monolayers on clean conductors (such as those of Bruix et al.), hole barriers were 0.20 eV off (root mean square, and 0.64 at worst), and the change from one channel to another 0.13 eV off, while three monolayer transistors' electron barriers (Xing et al. and Liu et al.) were 0.16 to 0.63 eV under the calculated ones. The change from one contact to another is much less sure: in those spectra it was 0.23 eV off, no better than predicting no change (0.20), and in devices, mostly of thicker flakes that were calculated as one sheet, it was 0.34 eV off against 0.42, a gain that rests on one laboratory's series, with only 5 of 14 large calculated changes measured at half their size or more. One more measured contact gave no result, as its relaxation didn't settle. A later comparison, with one spectrum each of MoSSe, WSSe, PtTe₂, phosphorene, arsenene and PbI₂ (such as that of Sakano et al.), was worse: their hole barriers were 0.38 eV off (0.73 for phosphorene), and a change of channel 0.41 eV, against 0.73 for predicting none. Beyond those, only the dichalcogenides of Mo and W, PtSe₂, InSe and GaSe were compared. The other properties, the metallic compounds and most of the other contacts weren't.", "properties": {"electron barrier": {"bar": "missed, with an error of 0.23 eV in a change of contact in spectra, against 0.20 for predicting no change, though it met the bar in devices and, over all the spectra, for a change of channel", "least_change_taken_as_resolved": "0.45 eV"}, "hole barrier": {"bar": "missed, with an error of 0.23 eV in a change of contact in spectra, against 0.20 for predicting no change, though it met the bar in devices and, over all the spectra, for a change of channel", "least_change_taken_as_resolved": "0.45 eV"}}, "failed": {"a barrier's change between two contacts, against spectra": "an error in a change of 0.23 eV, against a bar of 0.40 and 0.20 for predicting no change, though it beat that against devices"}}, "limits": "This is an ideal, clean and static contact to an undoped sheet, unlike a metal that is evaporated straight onto one. The free sheet's edges are moved rigidly, which leaves out the contact's screening of the gap and the mixing of their states. Barriers read from transistors can be far lower. Only pure Fe, Co and Ni have spin, and no charge density wave is looked for, though a contact's free top layer can relax into one. The sheet can shift one thin slab's work function by up to about 0.3 eV.", "definitions": "The electron barrier is the sheet's conduction edge less the Fermi level, and the hole barrier the Fermi level less its valence edge. The spacing is between the two facing planes of atoms. The work of separation parts the two without letting either relax.", "free_sheet": {"structure": "GaSe type", "lattice_A": [3.576, 3.576], "ionisation_energy_eV": 6.808, "electron_affinity_eV": 3.534}, "values": {"electron_barrier_eV": 2.275, "hole_barrier_eV": 0.999, "work_function_of_slab_underside_eV": 6.002, "vacuum_level_change_on_adding_sheet_eV": -0.19, "rigid_work_of_separation_J_per_m2": 0.236, "spacing_between_outer_planes_A": 3.347}, "cells": [{"contact_thickness": "2 layers", "contact_strains": [0.0074, 0.0074], "area_A2": 132.89, "weight": 0.836, "values": {"electron_barrier_eV": 2.299, "hole_barrier_eV": 0.975, "work_function_of_slab_underside_eV": 6.026, "vacuum_level_change_on_adding_sheet_eV": -0.19, "rigid_work_of_separation_J_per_m2": 0.234, "spacing_between_outer_planes_A": 3.349}, "largest_force_eV_per_A": 0.006, "structure_from_learned_potential": {"cell_A": [[0.0, 12.387, 0.0], [-10.728, -6.194, 0.0], [0.0, 0.0, 30.576]], "symbols": ["Ga", "Ga", "S", "S", "Ga", "Ga", "S", "S", "Ga", "Ga", "S", "S", "Ga", "Ga", "S", "S", "Ga", "Ga", "S", "S", "Ga", "Ga", "S", "S", "Ga", "Ga", "S", "S", "Ga", "Ga", "S", "S", "Ga", "Ga", "S", "S", "Ga", "Ga", "S", "S", "Ga", "Ga", "S", "S", "Ga", "Ga", "S", "S", "S", "S", "S", "S", "S", "S", "S", "S", "S", "S", "S", "S", "S", "Ti", "Ti", "Ti", "Ti", "Ti", "Ti", "Ti", "Ti", "Ti", "Ti", "Ti", "Ti", "Ti", "S", "S", "S", "S", "S", "S", "S", "S", "S", "S", "S", "S", "S", "S", "S", "S", "S", "S", "S", "S", "S", "S", "S", "S", "S", "S", "Ti", "Ti", "Ti", "Ti", "Ti", "Ti", "Ti", "Ti", "Ti", "Ti", "Ti", "Ti", "Ti", "S", "S", "S", "S", "S", "S", "S", "S", "S", "S", "S", "S", "S"], "positions_A": [[-8.979, 6.995, 22.495], [-8.983, 7.003, 20.049], [-8.979, 9.066, 23.566], [-8.997, 9.063, 18.97], [-5.4, 6.995, 22.486], [-5.399, 7.006, 20.036], [-5.407, 9.062, 23.565], [-5.405, 9.063, 18.951], [-7.191, 10.09, 22.472], [-7.193, 10.096, 20.02], [-7.19, 12.156, 23.554], [-7.196, 12.159, 18.944], [-8.98, 13.185, 22.476], [-8.982, 13.183, 20.024], [-8.974, 15.248, 23.566], [-8.971, 15.258, 18.971], [-3.615, 10.085, 22.481], [-3.616, 10.086, 20.03], [-3.622, 12.153, 23.562], [-3.616, 12.148, 18.961], [-5.403, 13.188, 22.47], [-5.408, 13.192, 20.017], [-5.402, 15.248, 23.565], [-5.404, 15.262, 18.952], [-7.186, 16.285, 22.485], [-7.185, 16.291, 20.036], [-7.189, 18.35, 23.571], [-7.194, 18.366, 18.978], [-0.039, 10.086, 22.494], [-0.037, 10.082, 20.048], [-0.041, 12.155, 23.576], [-0.043, 12.152, 18.993], [-1.83, 13.186, 22.492], [-1.84, 13.187, 20.044], [-1.83, 15.254, 23.571], [-1.841, 15.247, 18.97], [-3.616, 16.286, 22.484], [-3.623, 16.29, 20.034], [-3.616, 18.35, 23.572], [-3.618, 18.355, 18.96], [-0.044, 16.286, 22.486], [-0.053, 16.289, 20.037], [-0.037, 18.352, 23.57], [-0.046, 18.347, 18.952], [-1.827, 19.378, 22.486], [-1.827, 19.377, 20.035], [-1.83, 21.444, 23.571], [-1.819, 21.44, 18.967], [0.012, 0.005, 15.608], [-0.801, 3.331, 15.651], [-3.282, 0.961, 15.651], [-5.767, -1.432, 15.665], [-8.237, -3.83, 15.636], [-1.647, 6.674, 15.674], [-4.119, 4.282, 15.672], [-6.604, 1.904, 15.662], [-9.069, -0.48, 15.666], [-2.472, 10.02, 15.649], [-4.949, 7.612, 15.666], [-7.434, 5.227, 15.631], [-9.913, 2.868, 15.639], [-1.362, 1.434, 14.227], [-2.186, 4.763, 14.266], [-4.666, 2.378, 14.261], [-7.143, -0.004, 14.261], [-9.609, -2.382, 14.25], [-3.025, 8.098, 14.265], [-5.491, 5.703, 14.253], [-7.974, 3.323, 14.24], [-10.449, 0.952, 14.26], [-3.848, -0.95, 14.252], [-6.315, -3.342, 14.252], [-8.79, 6.662, 14.211], [-0.551, 10.482, 14.222], [-1.931, -0.471, 12.837], [-2.749, 2.871, 12.855], [-5.224, 0.479, 12.858], [-7.687, -1.905, 12.855], [-10.166, -4.277, 12.834], [-3.565, 6.19, 12.866], [-6.041, 3.803, 12.854], [-8.526, 1.416, 12.855], [-0.27, 5.242, 12.862], [-4.392, 9.526, 12.858], [-6.852, 7.142, 12.843], [-9.347, 4.752, 12.829], [-1.105, 8.564, 12.853], [0.0, 0.0, 9.8], [-0.825, 3.335, 9.8], [-3.301, 0.953, 9.8], [-5.776, -1.429, 9.8], [-8.252, -3.812, 9.8], [-1.65, 6.67, 9.8], [-4.126, 4.288, 9.8], [-6.602, 1.906, 9.8], [-9.077, -0.476, 9.8], [-2.476, 10.005, 9.8], [-4.951, 7.623, 9.8], [-7.427, 5.241, 9.8], [-9.903, 2.859, 9.8], [-1.375, 1.429, 8.401], [-2.201, 4.764, 8.401], [-4.676, 2.382, 8.401], [-7.152, 0.0, 8.401], [-9.628, -2.382, 8.401], [-3.026, 8.099, 8.401], [-5.501, 5.717, 8.401], [-7.977, 3.335, 8.401], [-10.453, 0.953, 8.401], [-3.851, -0.953, 8.401], [-6.327, -3.335, 8.401], [-8.802, 6.67, 8.401], [-0.55, 10.482, 8.401], [-1.926, -0.476, 7.0], [-2.751, 2.859, 7.0], [-5.226, 0.476, 7.0], [-7.702, -1.906, 7.0], [-10.178, -4.288, 7.0], [-3.576, 6.194, 7.0], [-6.052, 3.812, 7.0], [-8.527, 1.429, 7.0], [-0.275, 5.241, 7.0], [-4.401, 9.529, 7.0], [-6.877, 7.147, 7.0], [-9.352, 4.764, 7.0], [-1.1, 8.576, 7.0]]}, "structure_after_dft": {"cell_A": [[0.0, 12.387, 0.0], [-10.728, -6.194, 0.0], [0.0, 0.0, 30.576]], "symbols": ["Ga", "Ga", "S", "S", "Ga", "Ga", "S", "S", "Ga", "Ga", "S", "S", "Ga", "Ga", "S", "S", "Ga", "Ga", "S", "S", "Ga", "Ga", "S", "S", "Ga", "Ga", "S", "S", "Ga", "Ga", "S", "S", "Ga", "Ga", "S", "S", "Ga", "Ga", "S", "S", "Ga", "Ga", "S", "S", "Ga", "Ga", "S", "S", "S", "S", "S", "S", "S", "S", "S", "S", "S", "S", "S", "S", "S", "Ti", "Ti", "Ti", "Ti", "Ti", "Ti", "Ti", "Ti", "Ti", "Ti", "Ti", "Ti", "Ti", "S", "S", "S", "S", "S", "S", "S", "S", "S", "S", "S", "S", "S", "S", "S", "S", "S", "S", "S", "S", "S", "S", "S", "S", "S", "S", "Ti", "Ti", "Ti", "Ti", "Ti", "Ti", "Ti", "Ti", "Ti", "Ti", "Ti", "Ti", "Ti", "S", "S", "S", "S", "S", "S", "S", "S", "S", "S", "S", "S", "S"], "positions_A": [[-8.98, 6.996, 22.475], [-8.98, 6.999, 20.042], [-8.981, 9.066, 23.537], [-8.991, 9.06, 18.962], [-5.4, 6.997, 22.462], [-5.395, 7.001, 20.024], [-5.406, 9.061, 23.535], [-5.404, 9.061, 18.943], [-7.192, 10.093, 22.456], [-7.192, 10.096, 20.017], [-7.191, 12.156, 23.532], [-7.193, 12.156, 18.934], [-8.98, 13.184, 22.457], [-8.979, 13.18, 20.018], [-8.975, 15.248, 23.537], [-8.971, 15.254, 18.961], [-3.615, 10.087, 22.46], [-3.614, 10.084, 20.021], [-3.622, 12.152, 23.534], [-3.615, 12.146, 18.948], [-5.405, 13.187, 22.452], [-5.406, 13.187, 20.012], [-5.401, 15.249, 23.535], [-5.403, 15.257, 18.942], [-7.188, 16.285, 22.464], [-7.184, 16.287, 20.028], [-7.187, 18.35, 23.539], [-7.191, 18.36, 18.967], [-0.04, 10.086, 22.472], [-0.037, 10.08, 20.038], [-0.043, 12.154, 23.542], [-0.04, 12.15, 18.982], [-1.833, 13.187, 22.469], [-1.838, 13.185, 20.034], [-1.832, 15.254, 23.538], [-1.838, 15.246, 18.955], [-3.618, 16.288, 22.46], [-3.622, 16.289, 20.02], [-3.616, 18.349, 23.54], [-3.616, 18.352, 18.939], [-0.045, 16.286, 22.463], [-0.051, 16.286, 20.026], [-0.04, 18.351, 23.537], [-0.042, 18.344, 18.942], [-1.829, 19.378, 22.461], [-1.827, 19.374, 20.022], [-1.831, 21.441, 23.54], [-1.819, 21.438, 18.953], [0.007, 0.002, 15.571], [-0.809, 3.332, 15.603], [-3.29, 0.959, 15.603], [-5.77, -1.432, 15.614], [-8.243, -3.825, 15.59], [-1.648, 6.672, 15.624], [-4.123, 4.283, 15.62], [-6.606, 1.904, 15.61], [-9.073, -0.482, 15.613], [-2.473, 10.016, 15.602], [-4.951, 7.614, 15.616], [-7.433, 5.231, 15.587], [-9.91, 2.863, 15.592], [-1.371, 1.432, 14.195], [-2.196, 4.764, 14.226], [-4.673, 2.38, 14.215], [-7.148, -0.003, 14.216], [-9.62, -2.383, 14.204], [-3.024, 8.098, 14.224], [-5.497, 5.712, 14.215], [-7.976, 3.329, 14.198], [-10.451, 0.951, 14.216], [-3.849, -0.952, 14.208], [-6.32, -3.338, 14.21], [-8.796, 6.667, 14.183], [-0.55, 10.481, 14.19], [-1.931, -0.474, 12.802], [-2.751, 2.868, 12.816], [-5.226, 0.478, 12.818], [-7.692, -1.905, 12.815], [-10.172, -4.281, 12.798], [-3.569, 6.191, 12.824], [-6.044, 3.806, 12.814], [-8.528, 1.418, 12.814], [-0.275, 5.242, 12.819], [-4.396, 9.525, 12.818], [-6.86, 7.143, 12.806], [-9.35, 4.755, 12.794], [-1.106, 8.565, 12.813], [0.0, 0.0, 9.861], [-0.825, 3.335, 9.861], [-3.301, 0.953, 9.861], [-5.776, -1.429, 9.861], [-8.252, -3.812, 9.861], [-1.65, 6.67, 9.861], [-4.126, 4.288, 9.861], [-6.602, 1.906, 9.861], [-9.077, -0.476, 9.861], [-2.476, 10.005, 9.861], [-4.951, 7.623, 9.861], [-7.427, 5.241, 9.861], [-9.903, 2.859, 9.861], [-1.375, 1.429, 8.466], [-2.201, 4.764, 8.466], [-4.676, 2.382, 8.466], [-7.152, 0.0, 8.466], [-9.628, -2.382, 8.466], [-3.026, 8.099, 8.466], [-5.501, 5.717, 8.466], [-7.977, 3.335, 8.466], [-10.453, 0.953, 8.466], [-3.851, -0.953, 8.466], [-6.327, -3.335, 8.466], [-8.802, 6.67, 8.466], [-0.55, 10.482, 8.466], [-1.926, -0.476, 7.068], [-2.751, 2.859, 7.068], [-5.226, 0.476, 7.068], [-7.702, -1.906, 7.068], [-10.178, -4.288, 7.068], [-3.576, 6.194, 7.068], [-6.052, 3.812, 7.068], [-8.527, 1.429, 7.068], [-0.275, 5.241, 7.068], [-4.401, 9.529, 7.068], [-6.877, 7.147, 7.068], [-9.352, 4.764, 7.068], [-1.1, 8.576, 7.068]]}}, {"contact_thickness": "2 layers", "contact_strains": [-0.0378, -0.0378], "area_A2": 177.19, "weight": 0.164, "values": {"electron_barrier_eV": 2.153, "hole_barrier_eV": 1.122, "work_function_of_slab_underside_eV": 5.879, "vacuum_level_change_on_adding_sheet_eV": -0.19, "rigid_work_of_separation_J_per_m2": 0.245, "spacing_between_outer_planes_A": 3.339}, "largest_force_eV_per_A": 0.006, "structure_from_learned_potential": {"cell_A": [[14.304, 0.0, 0.0], [-7.152, 12.387, 0.0], [0.0, 0.0, 31.103]], "symbols": ["Ga", "Ga", "S", "S", "Ga", "Ga", "S", "S", "Ga", "Ga", "S", "S", "Ga", "Ga", "S", "S", "Ga", "Ga", "S", "S", "Ga", "Ga", "S", "S", "Ga", "Ga", "S", "S", "Ga", "Ga", "S", "S", "Ga", "Ga", "S", "S", "Ga", "Ga", "S", "S", "Ga", "Ga", "S", "S", "Ga", "Ga", "S", "S", "Ga", "Ga", "S", "S", "Ga", "Ga", "S", "S", "Ga", "Ga", "S", "S", "Ga", "Ga", "S", "S", "S", "S", "S", "S", "S", "S", "S", "S", "S", "S", "S", "S", "S", "S", "S", "S", "S", "S", "S", "Ti", "Ti", "Ti", "Ti", "Ti", "Ti", "Ti", "Ti", "Ti", "Ti", "Ti", "Ti", "Ti", "Ti", "Ti", "Ti", "Ti", "Ti", "Ti", "S", "S", "S", "S", "S", "S", "S", "S", "S", "S", "S", "S", "S", "S", "S", "S", "S", "S", "S", "S", "S", "S", "S", "S", "S", "S", "S", "S", "S", "S", "S", "S", "S", "S", "S", "S", "S", "S", "Ti", "Ti", "Ti", "Ti", "Ti", "Ti", "Ti", "Ti", "Ti", "Ti", "Ti", "Ti", "Ti", "Ti", "Ti", "Ti", "Ti", "Ti", "Ti", "S", "S", "S", "S", "S", "S", "S", "S", "S", "S", "S", "S", "S", "S", "S", "S", "S", "S", "S"], "positions_A": [[4.94, 8.001, 23.013], [4.936, 7.999, 20.565], [4.94, 10.075, 24.082], [4.942, 10.07, 19.51], [3.148, 11.106, 23.006], [3.141, 11.108, 20.556], [3.151, 13.171, 24.091], [3.144, 13.172, 19.487], [1.364, 14.204, 23.009], [1.36, 14.209, 20.56], [1.362, 16.268, 24.095], [1.359, 16.273, 19.482], [-0.42, 17.302, 23.006], [-0.423, 17.308, 20.557], [-0.423, 19.364, 24.096], [-0.434, 19.368, 19.475], [8.511, 8.009, 23.004], [8.504, 8.014, 20.552], [8.514, 10.072, 24.094], [8.516, 10.082, 19.482], [6.733, 11.108, 23.007], [6.733, 11.115, 20.561], [6.728, 13.174, 24.087], [6.718, 13.183, 19.493], [4.937, 14.205, 23.009], [4.93, 14.21, 20.561], [4.939, 16.27, 24.094], [4.933, 16.27, 19.479], [3.151, 17.295, 23.01], [3.147, 17.296, 20.562], [3.147, 19.365, 24.086], [3.142, 19.358, 19.492], [12.087, 8.012, 23.006], [12.077, 8.017, 20.561], [12.093, 10.077, 24.091], [12.077, 10.08, 19.487], [10.302, 11.107, 23.014], [10.296, 11.11, 20.566], [10.3, 13.173, 24.096], [10.299, 13.168, 19.484], [8.517, 14.206, 23.006], [8.515, 14.212, 20.554], [8.511, 16.268, 24.096], [8.511, 16.272, 19.475], [6.727, 17.295, 23.004], [6.722, 17.297, 20.554], [6.726, 19.366, 24.08], [6.726, 19.378, 19.511], [15.674, 8.014, 23.013], [15.674, 8.022, 20.566], [15.666, 10.078, 24.096], [15.663, 10.075, 19.474], [13.881, 11.104, 23.004], [13.877, 11.106, 20.552], [13.88, 13.169, 24.09], [13.881, 13.175, 19.486], [12.09, 14.195, 23.008], [12.086, 14.192, 20.563], [12.09, 16.268, 24.078], [12.076, 16.269, 19.518], [10.294, 17.305, 23.013], [10.283, 17.311, 20.566], [10.302, 19.366, 24.103], [10.297, 19.369, 19.481], [-4.121, 11.103, 16.123], [-3.739, 7.852, 16.112], [-1.102, 9.797, 16.117], [1.524, 11.759, 16.122], [-0.739, 6.532, 16.105], [1.9, 8.493, 16.123], [4.529, 10.459, 16.104], [-0.359, 3.277, 16.125], [2.28, 5.235, 16.124], [4.913, 7.193, 16.125], [7.542, 9.143, 16.121], [0.021, 0.01, 16.111], [2.652, 1.981, 16.119], [5.297, 3.931, 16.102], [7.928, 5.886, 16.124], [5.656, 0.673, 16.114], [8.299, 2.619, 16.117], [10.929, 4.588, 16.119], [11.319, 1.327, 16.115], [-2.988, 9.583, 14.654], [-2.616, 6.322, 14.648], [0.023, 8.274, 14.652], [2.654, 10.234, 14.653], [0.397, 5.014, 14.656], [3.033, 6.973, 14.662], [5.665, 8.928, 14.655], [0.775, 1.756, 14.658], [3.409, 3.716, 14.653], [6.046, 5.67, 14.655], [8.678, 7.626, 14.66], [-6.0, 10.882, 14.655], [3.783, 0.454, 14.655], [6.42, 2.407, 14.647], [9.056, 4.364, 14.658], [-0.356, 11.537, 14.657], [9.432, 1.106, 14.655], [12.066, 3.062, 14.657], [5.292, 12.19, 14.645], [-2.241, 11.321, 13.194], [-1.864, 8.061, 13.19], [0.769, 10.015, 13.193], [3.403, 11.972, 13.19], [1.15, 6.752, 13.196], [3.779, 8.709, 13.196], [6.418, 10.664, 13.191], [1.523, 3.494, 13.195], [4.159, 5.455, 13.196], [6.794, 7.408, 13.195], [-4.875, 9.362, 13.195], [1.898, 0.234, 13.195], [4.531, 2.191, 13.191], [7.172, 4.149, 13.192], [9.8, 6.103, 13.194], [7.548, 0.885, 13.192], [10.181, 2.844, 13.196], [-1.487, 4.797, 13.193], [13.194, 1.543, 13.192], [-4.14, 11.083, 9.925], [-3.764, 7.824, 9.925], [-1.129, 9.78, 9.925], [1.506, 11.735, 9.925], [-0.753, 6.52, 9.925], [1.882, 8.476, 9.925], [4.517, 10.432, 9.925], [-0.376, 3.26, 9.925], [2.258, 5.216, 9.925], [4.893, 7.172, 9.925], [7.528, 9.128, 9.925], [0.0, 0.0, 9.925], [2.635, 1.956, 9.925], [5.27, 3.912, 9.925], [7.905, 5.868, 9.925], [5.646, 0.652, 9.925], [8.281, 2.608, 9.925], [10.916, 4.564, 9.925], [11.292, 1.304, 9.925], [-3.011, 9.562, 8.465], [-2.635, 6.302, 8.465], [0.0, 8.258, 8.465], [2.635, 10.214, 8.465], [0.376, 4.998, 8.465], [3.011, 6.954, 8.465], [5.646, 8.91, 8.465], [0.753, 1.739, 8.465], [3.388, 3.694, 8.465], [6.023, 5.65, 8.465], [8.658, 7.606, 8.465], [-6.023, 10.866, 8.465], [3.764, 0.435, 8.465], [6.399, 2.39, 8.465], [9.034, 4.346, 8.465], [-0.376, 11.518, 8.465], [9.41, 1.087, 8.465], [12.045, 3.042, 8.465], [5.27, 12.17, 8.465], [-2.258, 11.301, 7.0], [-1.882, 8.041, 7.0], [0.753, 9.997, 7.0], [3.388, 11.953, 7.0], [1.129, 6.737, 7.0], [3.764, 8.693, 7.0], [6.399, 10.649, 7.0], [1.506, 3.477, 7.0], [4.14, 5.433, 7.0], [6.775, 7.389, 7.0], [-4.893, 9.345, 7.0], [1.882, 0.217, 7.0], [4.517, 2.173, 7.0], [7.152, 4.129, 7.0], [9.787, 6.085, 7.0], [7.528, 0.869, 7.0], [10.163, 2.825, 7.0], [-1.506, 4.781, 7.0], [13.174, 1.521, 7.0]]}, "structure_after_dft": {"cell_A": [[14.304, 0.0, 0.0], [-7.152, 12.387, 0.0], [0.0, 0.0, 31.103]], "symbols": ["Ga", "Ga", "S", "S", "Ga", "Ga", "S", "S", "Ga", "Ga", "S", "S", "Ga", "Ga", "S", "S", "Ga", "Ga", "S", "S", "Ga", "Ga", "S", "S", "Ga", "Ga", "S", "S", "Ga", "Ga", "S", "S", "Ga", "Ga", "S", "S", "Ga", "Ga", "S", "S", "Ga", "Ga", "S", "S", "Ga", "Ga", "S", "S", "Ga", "Ga", "S", "S", "Ga", "Ga", "S", "S", "Ga", "Ga", "S", "S", "Ga", "Ga", "S", "S", "S", "S", "S", "S", "S", "S", "S", "S", "S", "S", "S", "S", "S", "S", "S", "S", "S", "S", "S", "Ti", "Ti", "Ti", "Ti", "Ti", "Ti", "Ti", "Ti", "Ti", "Ti", "Ti", "Ti", "Ti", "Ti", "Ti", "Ti", "Ti", "Ti", "Ti", "S", "S", "S", "S", "S", "S", "S", "S", "S", "S", "S", "S", "S", "S", "S", "S", "S", "S", "S", "S", "S", "S", "S", "S", "S", "S", "S", "S", "S", "S", "S", "S", "S", "S", "S", "S", "S", "S", "Ti", "Ti", "Ti", "Ti", "Ti", "Ti", "Ti", "Ti", "Ti", "Ti", "Ti", "Ti", "Ti", "Ti", "Ti", "Ti", "Ti", "Ti", "Ti", "S", "S", "S", "S", "S", "S", "S", "S", "S", "S", "S", "S", "S", "S", "S", "S", "S", "S", "S"], "positions_A": [[4.94, 8.007, 22.873], [4.94, 8.002, 20.435], [4.94, 10.078, 23.938], [4.945, 10.074, 19.382], [3.148, 11.111, 22.871], [3.145, 11.11, 20.434], [3.152, 13.175, 23.948], [3.148, 13.174, 19.362], [1.365, 14.21, 22.874], [1.366, 14.213, 20.436], [1.364, 16.273, 23.951], [1.367, 16.276, 19.358], [-0.419, 17.309, 22.871], [-0.416, 17.312, 20.434], [-0.422, 19.37, 23.951], [-0.425, 19.372, 19.347], [8.513, 8.015, 22.869], [8.512, 8.016, 20.429], [8.517, 10.076, 23.951], [8.521, 10.082, 19.356], [6.733, 11.112, 22.873], [6.737, 11.113, 20.437], [6.729, 13.178, 23.943], [6.724, 13.181, 19.368], [4.938, 14.21, 22.874], [4.935, 14.21, 20.437], [4.943, 16.273, 23.951], [4.942, 16.271, 19.356], [3.154, 17.301, 22.875], [3.156, 17.298, 20.438], [3.15, 19.369, 23.943], [3.152, 19.361, 19.369], [12.09, 8.017, 22.873], [12.088, 8.018, 20.438], [12.094, 10.08, 23.948], [12.085, 10.081, 19.362], [10.303, 11.111, 22.878], [10.302, 11.111, 20.441], [10.303, 13.176, 23.951], [10.306, 13.169, 19.358], [8.519, 14.21, 22.87], [8.521, 14.21, 20.43], [8.516, 16.271, 23.952], [8.518, 16.27, 19.347], [6.731, 17.3, 22.871], [6.732, 17.297, 20.432], [6.73, 19.369, 23.938], [6.733, 19.374, 19.382], [15.675, 8.018, 22.875], [15.679, 8.02, 20.438], [15.667, 10.08, 23.952], [15.667, 10.076, 19.349], [13.882, 11.11, 22.869], [13.882, 11.109, 20.429], [13.882, 13.174, 23.946], [13.887, 13.178, 19.361], [12.092, 14.202, 22.873], [12.092, 14.197, 20.437], [12.092, 16.273, 23.935], [12.088, 16.272, 19.387], [10.297, 17.309, 22.873], [10.292, 17.31, 20.436], [10.305, 19.369, 23.955], [10.303, 19.369, 19.351], [-4.134, 11.089, 16.03], [-3.754, 7.836, 16.017], [-1.117, 9.781, 16.022], [1.512, 11.744, 16.032], [-0.752, 6.521, 16.01], [1.887, 8.479, 16.028], [4.519, 10.442, 16.01], [-0.372, 3.264, 16.033], [2.267, 5.223, 16.029], [4.9, 7.178, 16.029], [7.529, 9.131, 16.027], [0.008, -0.002, 16.017], [2.64, 1.967, 16.025], [5.28, 3.917, 16.007], [7.913, 5.871, 16.031], [5.645, 0.658, 16.021], [8.285, 2.608, 16.024], [10.917, 4.574, 16.025], [11.305, 1.311, 16.021], [-3.004, 9.57, 14.561], [-2.631, 6.308, 14.557], [0.006, 8.263, 14.561], [2.638, 10.219, 14.565], [0.384, 5.003, 14.568], [3.018, 6.96, 14.564], [5.652, 8.916, 14.563], [0.758, 1.744, 14.57], [3.393, 3.7, 14.562], [6.029, 5.658, 14.565], [8.663, 7.611, 14.571], [-6.015, 10.869, 14.562], [3.768, 0.44, 14.563], [6.406, 2.395, 14.558], [9.038, 4.351, 14.565], [-0.37, 11.525, 14.571], [9.418, 1.092, 14.566], [12.051, 3.051, 14.566], [5.276, 12.177, 14.556], [-2.251, 11.309, 13.109], [-1.876, 8.048, 13.103], [0.758, 10.004, 13.108], [3.391, 11.959, 13.106], [1.137, 6.739, 13.108], [3.767, 8.698, 13.108], [6.407, 10.652, 13.104], [1.51, 3.482, 13.108], [4.147, 5.442, 13.107], [6.783, 7.395, 13.108], [-4.887, 9.349, 13.108], [1.886, 0.223, 13.109], [4.52, 2.178, 13.104], [7.16, 4.135, 13.106], [9.788, 6.09, 13.108], [7.536, 0.871, 13.108], [10.169, 2.831, 13.11], [-1.499, 4.785, 13.107], [13.183, 1.531, 13.107], [-4.14, 11.083, 10.162], [-3.764, 7.824, 10.162], [-1.129, 9.78, 10.162], [1.506, 11.735, 10.162], [-0.753, 6.52, 10.162], [1.882, 8.476, 10.162], [4.517, 10.432, 10.162], [-0.376, 3.26, 10.162], [2.258, 5.216, 10.162], [4.893, 7.172, 10.162], [7.528, 9.128, 10.162], [0.0, 0.0, 10.162], [2.635, 1.956, 10.162], [5.27, 3.912, 10.162], [7.905, 5.868, 10.162], [5.646, 0.652, 10.162], [8.281, 2.608, 10.162], [10.916, 4.564, 10.162], [11.292, 1.304, 10.162], [-3.011, 9.562, 8.707], [-2.635, 6.302, 8.707], [0.0, 8.258, 8.707], [2.635, 10.214, 8.707], [0.376, 4.998, 8.707], [3.011, 6.954, 8.707], [5.646, 8.91, 8.707], [0.753, 1.739, 8.707], [3.388, 3.694, 8.707], [6.023, 5.65, 8.707], [8.658, 7.606, 8.707], [-6.023, 10.866, 8.707], [3.764, 0.435, 8.707], [6.399, 2.39, 8.707], [9.034, 4.346, 8.707], [-0.376, 11.518, 8.707], [9.41, 1.087, 8.707], [12.045, 3.042, 8.707], [5.27, 12.17, 8.707], [-2.258, 11.301, 7.246], [-1.882, 8.041, 7.246], [0.753, 9.997, 7.246], [3.388, 11.953, 7.246], [1.129, 6.737, 7.246], [3.764, 8.693, 7.246], [6.399, 10.649, 7.246], [1.506, 3.477, 7.246], [4.14, 5.433, 7.246], [6.775, 7.389, 7.246], [-4.893, 9.345, 7.246], [1.882, 0.217, 7.246], [4.517, 2.173, 7.246], [7.152, 4.129, 7.246], [9.787, 6.085, 7.246], [7.528, 0.869, 7.246], [10.163, 2.825, 7.246], [-1.506, 4.781, 7.246], [13.174, 1.521, 7.246]]}}], "run_times": ["starting structure from the learned potential PET-MAD, 2 runs (126 to 178 atoms): 34 to 52 s each on 16 vCPUs (AMD EPYC, Intel Xeon).", "r²SCAN+rVV10 relaxation in our DFT code, 2 runs (126 to 178 atoms): 600 to 689 s each on 60 vCPUs (AMD EPYC).", "r²SCAN+rVV10 single point in our DFT code, 2 runs (126 to 178 atoms): 223 to 248 s each on 60 vCPUs (AMD EPYC).", "r²SCAN+rVV10 single points on the whole and its two parts in our DFT code, 2 runs (126 to 178 atoms): 75 to 174 s each on 60 vCPUs (AMD EPYC, Intel Xeon)."]}